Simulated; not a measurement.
{"formula": "AgMgPt2O6", "space_group": "Cmmm", "property": "effective masses", "method": {"name": "r²SCAN without spin–orbit coupling or phonons, as the bare bands' conductivity masses, averaged over each edge's carriers at 300 K", "program": "The DFT code and BoltzTraP2 26.3.1", "known_error": "We have no test on magnets or on bands as narrow as its electrons' and holes', whose masses depend strongly on the functional, and whose real carriers often hop as small polarons."}, "notes": ["A carrier's mass is the harmonic mean over directions.", "The distance to the next band is the least at one k-point, among the states within 0.1 eV of the edge.", "Spin–orbit coupling on its heavy atoms can change the masses markedly.", "The moments are held in their order, which a real crystal may have lost at 300 K. Another order, even of nearly the same energy, can halve or double a heavy mass.", "The remaining notes are on the crystal's structure and ground state.", "r²SCAN can choose the wrong magnetic order, or give one to a crystal that really has none."], "caution": "Some of these results are doubtful; see the notes after them.", "structure": {"cell": {"a": 7.218, "b": 10.057, "c": 3.171}, "sites": [["Ag", "2a", 0, 0, 0], ["Mg", "2b", 0.5, 0, 0], ["Pt", "4f", 0.25, 0.25, 0.5], ["O", "4j", 0, 0.3477, 0.5], ["O", "8p", 0.2221, 0.1292, 0]], "relaxed_in": "r²SCAN", "starting_structure": "a calculated one, made by putting other elements into a structure from the Materials Project or the Crystallography Open Database and relaxing it with the learned potential PET-OMat"}, "values": {"electron_mass_mₑ": 3.2, "electron_masses_by_direction_mₑ": {"along b": 1.8, "along c": 3.0, "along a": 27}, "electron_density_of_states_mass_mₑ": 7.3, "effective_density_of_conduction_states_at_300_K_per_cm3": 4.9e+20, "distance_to_the_next_conduction_band_of_its_spin_eV": 0.44, "hole_mass_mₑ": 3.4, "hole_masses_by_direction_mₑ": {"along b": 1.9, "along a": 4.3, "along c": 8.5}, "hole_density_of_states_mass_mₑ": 3.6, "effective_density_of_valence_states_at_300_K_per_cm3": 1.7e+20, "distance_to_the_next_valence_band_of_its_spin_eV": 0.74}, "ground_state": {"method": "r²SCAN", "program": "dft", "energy_above_hull_meV_per_atom": 40, "magnetic_order": "antiferromagnetic"}, "notes_on_the_results": {"notes": ["The gap of these bands, 0.46 eV, is well under HSE06's, 1.69, so their edges may be other states than the real ones, or have other shapes.", "The magnetic cell is twice as large as the crystal's primitive cell. That folds the bands, so the next band can be the same one, brought from another wavevector.", "The remaining notes are on the crystal's structure and ground state.", "Without a U, the gap in r²SCAN of a compound with moments on an open d shell can be several times too narrow."]}, "run_times": {"this_property": ["r²SCAN single point with band energies, 6 runs (20 atoms, 180 k-points, spin-polarised): from 16 s (bands at 1 k-point) to 48 s (bands at 320 k-points) on 16 vCPUs (AMD EPYC), summing to 3.2 min.", "BoltzTraP2, band interpolation and Boltzmann transport (20 atoms, 6 bands, 327 irreducible k-points): 6 s on 4 vCPUs (Intel Xeon).", "Together these used 51 vCPU-minutes."]}}